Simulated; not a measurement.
{"formula": "PtSbS", "space_group": "P2_13", "property": "Mössbauer parameters", "of": {"nucleus": "121Sb"}, "method": {"name": "r²SCAN", "program": "dft", "known_error": "In our tests its isomer shifts missed 16 measured ones by 0.5 mm/s on average, and its quadrupole couplings missed 83 measured ones of various elements, three of them Sb's, by 10% in the median."}, "notes": ["The parameters are for atoms at rest. The coupling is eQVzz, for a tabulated quadrupole moment Q of −543 mb (Stone, IAEA, INDC(NDS)-0833, 2021).", "The isomer shift is against InSb, from the density at the nucleus by a straight line that is fitted to measured shifts. In our tests that line put InSb itself at +0.47 mm/s, and not at zero. How well it ranks similar crystals hasn't been tested.", "Spin–orbit coupling is left out, which can move the gradients at and beside Pt and Sb. In our tests it moved some heavy elements' by next to nothing, and Bi's in Bi₂Se₃ by over half."], "structure": {"cell": {"a": 6.245}, "sites": [["Pt", "4a", 0.2571, 0.2571, 0.2571], ["Sb", "4a", 0.6286, 0.6286, 0.6286], ["S", "4a", 0.862, 0.862, 0.862]], "relaxed_in": "r²SCAN", "starting_structure": "a calculated one from the Materials Project"}, "values": {"sites": {"Sb": {"isomer_shift_mm_per_s": -1.75, "quadrupole_coupling_mm_per_s": -12.73, "Vzz_1e21_V_per_m2": 29.0, "asymmetry": 0, "Vzz_axis": "along ⟨111⟩ (towards a neighbouring S)"}}}, "ground_state": {"method": "r²SCAN", "program": "dft", "energy_above_hull_meV_per_atom": 29, "magnetic_order": "none"}, "notes_on_the_results": {"notes": ["By Löwdin's projections, Sb's valence shell holds 1.75 s and 2.92 p electrons, of which the p orbital along the axis of Vzz holds 0.77 electrons, and the two across it 1.08 each on average. These counts move charge from anions to cations, so they compare only between sites with like neighbours, and to about 0.03 electron. They can explain a change of tens of percent in a gradient, but no smaller one. In a few test crystals an s electron was worth about −19 mm/s of shift, and a p electron +1."]}, "run_times": {"this_property": ["r²SCAN single point with electric field gradients (12 atoms, 864 k-points): 7 s on 16 vCPUs (AMD EPYC).", "r²SCAN single point with electric field gradients (12 atoms, 432 k-points): 20 s on 4 vCPUs (Intel Xeon).", "r²SCAN single point (12 atoms, 432 k-points): 33 s on 4 vCPUs (Intel Xeon).", "Together these used 5.4 vCPU-minutes."]}}